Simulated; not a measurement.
{"formula": "PdAuBi", "space_group": "I4mm", "property": "plasma frequency and Fermi velocity", "method": {"name": "r²SCAN", "program": "The DFT code and BoltzTraP2 26.3.1", "known_error": "In our tests on 28 metals, its plasma frequencies missed the measured ones by 13% in the median and were mostly too high, most of all in the magnets Fe and FeSn, at 1.7 and 2.6 times the measured."}, "notes": ["BoltzTraP2 interpolated the bands from 330 irreducible k-points. The sums over the Fermi surface are at 300 K, without spin–orbit coupling. The plasma frequency is Drude's, unscreened. All electrons are taken to have one mean free path λ, which isn't calculated. Correlations that make electrons heavier are left out."], "structure": {"cell": {"a": 3.703, "c": 8.791}, "sites": [["Pd", "2a", 0, 0, 0], ["Au", "2a", 0, 0, 0.3366], ["Bi", "2a", 0, 0, 0.6594]], "relaxed_in": "r²SCAN", "starting_structure": "a calculated one from the Alexandria database"}, "values": {"plasma_frequency_eV": 6.57, "rms_fermi_velocity_1e5_m_per_s": 9.54, "resistivity_times_mean_free_path_1e-16_ohm_m2": 11.2, "lowest_plasma_frequency_eV": 6.2, "highest_plasma_frequency_eV": 6.75, "resistivity_times_mean_free_path_along_best_axis_1e-16_ohm_m2": 10.8, "resistivity_times_mean_free_path_along_worst_axis_1e-16_ohm_m2": 12.3}, "ground_state": {"method": "r²SCAN", "program": "dft", "energy_above_hull_meV_per_atom": 111, "magnetic_order": "none"}, "notes_on_the_results": {"notes": ["The plasma frequency is 6.75 eV in the ab plane and 6.20 along c, with a root mean square of 6.57. On their own k-mesh, these sums have 0.36 states per eV and atom at the Fermi level.", "The resistivity times λ is 10.8 × 10⁻¹⁶ Ω m² in the ab plane and 12.3 along c, with a harmonic mean of 11.2.", "The remaining notes are on the crystal's structure and ground state.", "Another structure of this formula, one from Alexandria in space group Cmcm, lies 60 meV per atom below the crystal."]}, "run_times": {"this_property": ["r²SCAN single point with band energies, 3 runs (3 atoms, 864 k-points): from 12 s (bands at 117 k-points) to 42 s (bands at 320 k-points) on 4 vCPUs (Intel Xeon), summing to 81 s.", "BoltzTraP2, band interpolation and Boltzmann transport, 2 runs (3 atoms, 2 bands): 7 s (330 irreducible k-points) and 10 s (117 irreducible k-points) on 4 vCPUs (AMD EPYC).", "Together these used 6.5 vCPU-minutes."]}}